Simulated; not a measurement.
{"formula": "KCoVSe3", "space_group": "P2_1/m", "property": "magnetic ground state among collinear orders", "method": {"name": "r²SCAN", "program": "dft", "known_error": "On insulators without a U in our tests, it told rightly whether a magnet has a net moment or is an antiferromagnet in 124 of 135, missed measured ordered moments by 0.4 μB on average, and gave an order to 9 of 22 that really have none. Its competing phases and elements may have used any of our builds. Put on one zero, their energies agreed within 0.13 meV per atom in nine of ten, but about one magnetic run in fifty ended in another state."}, "notes": ["The moments are spins alone, and a site's is that within a sphere whose radius is about 0.4 of its atom's shortest bond.", "A label such as Se1 counts that element's sites, in the structure's order.", "r²SCAN's large moments can open a gap in a chalcogenide or pnictide of Fe, Co or Ni that is really a metal, as FeSe is, though a real gap may also be over twice as wide."], "caution": "Some of these results are doubtful; see the notes after them.", "values": {"magnetic_order": "antiferromagnetic", "kind_of_order_is_decided_in_this_method": true, "net_moment_μB_per_formula_unit": 0.0, "site_moments_μB": {"Co": [2.03, -2.03], "V": [1.76, -1.76], "Se1": [0.11, -0.11], "Se2": [0.1, -0.1], "Se3": [0.06, -0.06]}, "list_of_orders": [{"order": "the ground state's order (spins opposed in all of the Co–Co pairs at 2.76 Å, all of the Co–V pairs at 2.96 Å, none of the V–V pairs at 3.94 Å and none of the Co–V pairs at 7.22 Å)", "energy_meV_per_magnetic_atom": -141}, {"order": "spins opposed in all of the Co–Co pairs at 2.76 Å, all of the Co–V pairs at 2.96 Å, none of the V–V pairs at 3.94 Å and all of the Co–V pairs at 7.22 Å", "energy_meV_per_magnetic_atom": -141}, {"order": "spins opposed in all of the Co–Co pairs at 2.76 Å, all of the Co–V pairs at 2.96 Å, all of the V–V pairs at 3.94 Å and none of the Co–V pairs at 7.22 Å", "energy_meV_per_magnetic_atom": -131}, {"order": "Co opposed to V (spins opposed in none of the Co–Co pairs at 2.76 Å, all of the Co–V pairs at 2.96 Å, none of the V–V pairs at 3.94 Å and all of the Co–V pairs at 7.22 Å)", "energy_meV_per_magnetic_atom": -106}, {"order": "parallel spins", "energy_meV_per_magnetic_atom": 0}]}, "structure": {"cell": {"a": 8.504, "b": 3.769, "c": 9.536, "beta": 113.28}, "sites": [["K", "2e", 0.2358, 0.25, 0.2475], ["Co", "2e", 0.0773, 0.25, 0.6115], ["V", "2e", 0.689, 0.25, 0.1615], ["Se", "2e", 0.1178, 0.25, 0.8662], ["Se", "2e", 0.5272, 0.25, 0.8645], ["Se", "2e", 0.7762, 0.25, 0.4474]], "relaxed_in": "r²SCAN", "starting_structure": "a calculated one from the Alexandria database"}, "ground_state": {"method": "r²SCAN", "program": "dft", "energy_above_hull_meV_per_atom": 9}, "notes_on_the_results": {"notes": ["By their coarse meshes of k-points, the list's energies can be several meV off.", "Spins are opposed in all of the Co–Co pairs at 2.76 Å and in all of the Co–V pairs at 2.96 Å.", "This is the lowest state found from 40 collinear starts. The list's distances and energies, per Co or V atom, are from rougher runs with fewer k-points, on one structure close to the final one. With the two compared states relaxed and with the full k-points, this state lies 83 meV per Co or V atom below parallel spins. The list leaves out further states, from −69 up. In the list, the states at −106 and 0 are metals."]}}